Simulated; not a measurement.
{"formula": "La3IrPt2Sn3", "space_group": "P-62m", "property": "electric field gradients and quadrupole couplings", "method": {"name": "r²SCAN", "program": "dft", "known_error": "These runs use's own PAW data, which differ from the ground state's."}, "notes": ["The gradients are for atoms at rest. Vzz is the tensor's principal value of largest size. A coupling is the size of eQVzz/h, for the isotope's tabulated quadrupole moment Q (Stone, IAEA, INDC(NDS)-0833, 2021).", "Spin–orbit coupling is left out, which can move the gradients at and beside Ir, Pt and Sn. In our tests it moved some heavy elements' by next to nothing, and Bi's in Bi₂Se₃ by over half.", "We haven't compared a gradient at Pt with measurement, so the known error doesn't cover it."], "caution": "Some of these results are doubtful; see the notes after them.", "values": {"sites": {"La": {"Vzz_1e21_V_per_m2": -5.92, "asymmetry": 0.9, "isotope": "139La", "quadrupole_coupling_size_MHz": 29.5, "highest_NQR_line_MHz": 5.77}, "Ir": {"Vzz_1e21_V_per_m2": 3.77, "asymmetry": 0.0, "Vzz_axis": "along c", "isotope": "191Ir", "quadrupole_coupling_size_MHz": 74.4, "highest_NQR_line_MHz": 37.2}, "Pt": {"Vzz_1e21_V_per_m2": 48.0, "asymmetry": 0.0}, "Sn": {"Vzz_1e21_V_per_m2": -9.84, "asymmetry": 0.61}}}, "structure": {"cell": {"a": 7.663, "c": 4.184}, "sites": [["La", "3f", 0.4133, 0, 0], ["Ir", "1a", 0, 0, 0], ["Pt", "2d", "1/3", "2/3", 0.5], ["Sn", "3g", 0.7563, 0, 0.5]], "relaxed_in": "r²SCAN", "starting_structure": "a calculated one from the Open Quantum Materials Database"}, "ground_state": {"method": "r²SCAN", "program": "dft", "energy_above_hull_meV_per_atom": 0, "magnetic_order": "none"}, "notes_on_the_results": {"notes": ["By Löwdin's projections in the DFT code, Ir's d orbitals hold 8.10 electrons, and dxy + dx²−y² − (dxz + dyz)/2 − dz² is +0.15, with z along the axis of Vzz. These counts move charge from anions to cations, so they compare only between sites with like neighbours, and to about 0.03 electron. A positive imbalance makes Vzz more positive, but uneven p orbitals, which aren't counted, often outweigh it.", "The gradient at Pt is what is left of large parts that cancel.", "The gradient at Ir is less sure than the known error says.", "At La, Pt and Sn, a coarser mesh of k-points may change the gradient by up to a quarter, or by 0.04 × 10²¹ V/m² where it is small.", "Where the asymmetry is near 1, Vzz's sign and axis say little."]}, "run_times": {"this_property": ["r²SCAN single point with electric field gradients (9 atoms, 2,420 k-points): 2.1 min on 4 vCPUs (Intel Xeon).", "r²SCAN single point with electric field gradients on a coarser k-mesh as a check (9 atoms, 1,215 k-points): 1.9 min on 4 vCPUs (Intel Xeon).", "r²SCAN single point (9 atoms, 588 k-points): 45 s on 4 vCPUs (AMD EPYC).", "Together these used 19 vCPU-minutes."]}}